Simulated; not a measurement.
{"formula": "ZnGe2VO6", "space_group": "P2_1/c", "property": "magnetic ordering temperature, exchange couplings and magnons", "method": {"name": "r²SCAN linear response, with a classical Monte Carlo", "program": "The DFT code and UppASD 6.0.2"}, "notes": ["The spins are turned slightly, with all the electrons free to relax, and the energy is mapped on E = −Σ J e·e over pairs of unit vectors, so a positive J favours parallel spins.", "The magnons are from linear spin-wave theory without anisotropy.", "The response leaves out the U with which the crystal was relaxed.", "The Curie–Weiss temperature is much rougher than an ordering temperature, and can have the wrong sign where couplings compete.", "A coupling's neighbours are the number of such pairs that an atom of its first site has, on average.", "With the same couplings, quantum spins S would have mean-field and Curie–Weiss temperatures (S + 1)/S times as large as these classical ones.", "The remaining notes are on the crystal's structure and ground state.", "In our tests on oxides, the gap in r²SCAN with a U missed measured ones by 0.5 eV on average, and was about as often too wide as too narrow.", "r²SCAN+U can choose the wrong magnetic order, or give one to a crystal that really has none."], "caution": "Some of these results are doubtful; see the notes after them.", "values": {"neel_temperature_K": 43, "mean_field_temperature_K": 220, "curie_weiss_temperature_K": -219, "model_keeps_the_order": true, "magnon_bandwidth_meV": 39, "fastest_magnon_speed_km_per_s": 15, "slowest_magnon_speed_km_per_s": 3.9, "mean_spins_with_what_they_induce_μB": {"V": 2.92}, "chief_couplings": [{"pair": "V–V", "distance_Å": 3.16, "neighbours": 2, "spins": "opposed", "J_meV": -28.2}, {"pair": "V–V", "distance_Å": 5.4, "neighbours": 2, "spins": "parallel", "J_meV": -0.25}, {"pair": "V–V", "distance_Å": 5.68, "neighbours": 1, "spins": "opposed", "J_meV": -0.38}, {"pair": "V–V", "distance_Å": 5.73, "neighbours": 1, "spins": "opposed", "J_meV": -0.35}]}, "structure": {"cell": {"a": 9.745, "b": 9.194, "c": 5.402, "beta": 103.34}, "sites": [["Zn", "4e", 0.2425, 0.0048, 0.4563], ["Ge", "4e", 0.0599, 0.1625, 0.822], ["Ge", "4e", 0.4531, 0.1575, 0.2562], ["V", "4e", 0.247, 0.6605, 0.4653], ["O", "4e", 0.1122, 0.1834, 0.1611], ["O", "4e", 0.1249, 0.6614, 0.7506], ["O", "4e", 0.1415, 0.0122, 0.7308], ["O", "4e", 0.3635, 0.6606, 0.18], ["O", "4e", 0.371, 0.5097, 0.7126], ["O", "4e", 0.3829, 0.2147, 0.5165]], "relaxed_in": "r²SCAN+U (U = 1 eV on V)", "starting_structure": "a calculated one from the Materials Project"}, "ground_state": {"method": "r²SCAN+U", "program": "dft", "energy_above_hull_meV_per_atom": 76, "magnetic_order": "antiferromagnetic"}, "notes_on_the_results": {"notes": ["In this calculation it has a gap of only 0.05 eV. That is judged on a k-mesh, between whose points so narrow a gap may close.", "All of one atom's couplings add up to: V +56.9 meV. In such a sum each counts as positive where it favours this order. The model fades them out between 7 and 14 Å, and each sum is of the faded ones, though the chief couplings are given whole. In the model, parallel spins lie 57 meV per spin above this order, with the structure held.", "In the model this order is stable against every small turn, so no spiral, canting or other order lies lower.", "In one direction its order has next to no stiffness, since its layers or chains are hardly coupled or since couplings cancel, and a lone layer or chain of such spins never quite orders. So the Monte Carlo's figure is only an estimate: the temperature at which the order spreads across the finite sample that was simulated, or across one of its layers. Whether and where the real crystal orders would depend on its anisotropy and on quantum fluctuations, which are left out.", "The response is on a k-mesh of 250 points, with a smearing of 0.1 eV. The DFT code warned that this smearing is too wide for a gap on that mesh, so the couplings may be far from those at 0 K.", "The remaining notes are on the crystal's structure and ground state.", "Another structure of this formula, one from the Materials Project in space group C2/c, lies 6 meV per atom below the crystal."]}, "run_times": {"this_property": ["r²SCAN single point (40 atoms, 45 k-points, spin-polarised, light settings): 30 s on 16 vCPUs (AMD EPYC).", "r²SCAN single point with exchange couplings (40 atoms, 250 k-points, spin-polarised): 25 min on 60 vCPUs (Intel Xeon).", "UppASD, classical Heisenberg Monte Carlo temperature scan with the model's ground state and spin waves (4 spins and 186 couplings per cell, supercells of some thousands of spins): 79 s on 2 vCPUs (AMD EPYC).", "Together these used 25 vCPU-hours."]}}